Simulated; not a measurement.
{"formula": "Ba2SnBi2", "space_group": "Immm", "property": "band gap", "method": {"name": "HSE06, without phonons or spin–orbit coupling, but for the values that name the coupling", "program": "dft", "known_error": "In our tests HSE06 closed several narrow gaps, of up to 0.3 eV, and an optical one of 0.75 eV. A zero can also be false where the real crystal has a lower symmetry."}, "values": {"band_gap_eV": 0.0, "band_gap_with_spin_orbit_eV": 0.0}, "structure": {"cell": {"a": 4.859, "b": 7.508, "c": 10.314}, "sites": [["Ba", "4i", 0, 0, 0.2817], ["Sn", "2b", 0, 0.5, 0.5], ["Bi", "4g", 0, 0.2899, 0]], "relaxed_in": "r²SCAN+rVV10", "starting_structure": "a calculated one, made by putting other elements into a structure from the Materials Project or the Crystallography Open Database and relaxing it with the learned potential PET-OMat"}, "ground_state": {"method": "r²SCAN+rVV10", "program": "dft", "energy_above_hull_meV_per_atom": 42, "band_gap_eV": 0.0, "band_gap_with_spin_orbit_eV": 0.0, "magnetic_order": "none"}, "notes_on_the_results": {"notes": ["When HSE06 is made self-consistent with spin–orbit coupling, there is still no gap."]}, "run_times": {"this_property": ["HSE06 single point with band energies (5 atoms, 108 k-points, bands at 10 k-points): 13 s on 16 vCPUs (AMD EPYC 9R45).", "r²SCAN+SOC single point with band energies (5 atoms, 192 k-points, with a search for the band edges over many further k-points): 14 s on 16 vCPUs (Intel Xeon).", "HSE06+SOC single point with band energies (5 atoms, 108 k-points, bands at 5 k-points): 2.9 min on 16 vCPUs (Intel Xeon).", "r²SCAN single point, 2 runs (5 atoms): 6 s (45 k-points) and 21 s (540 k-points) on 4 vCPUs (Intel Xeon).", "r²SCAN single point with band energies (5 atoms, 256 k-points, bands at 228 k-points): 10 s on 16 vCPUs (Intel Xeon).", "Together these used 58 vCPU-minutes."]}}